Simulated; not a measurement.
{"formula": "DyNiSb", "space_group": "F-43m", "property": "Raman spectrum", "method": {"name": "harmonic modes at Γ, from force constants, Born charges and Raman tensors by perturbation theory in r²SCAN, with Placzek's formula for a powder's areas at 532 nm and 300 K, off resonance", "program": "Our DFT code, with our own scripts for the modes, their symmetries and their areas", "known_error": "In our tests on 40 insulators, half of 110 measured Raman lines were met within 1.4%, and nine in ten within 7%; the line of largest area was the one that is measured strongest in 8 of 10 crystals (whose spectra we took from memory), and no efficiency was set against a measured one."}, "notes": ["Strongest means of largest area. Widths aren't calculated, and a narrow line may stand taller.", "Only a few kinds of bond are examined in naming a mode's motion, so it may also stretch others.", "Our tests of these vibrations against measurement had no crystal with a partly filled 4f shell in the core.", "The values leave out spin–orbit coupling.", "The remaining notes are on the crystal's structure and ground state.", "Dy is calculated as trivalent, with its 4f electrons held in the core, so their moment and levels are left out. Its PAW file is pslibrary's, regenerated with an added f projector that was set by agreement with VASP.", "The ground state's values with spin–orbit coupling are our DFT code's without it, plus the changes that VASP finds in r²SCAN, since our DFT code can't add it with our PAW files that hold 4f electrons in the core."], "caution": "Some of these results are doubtful; see the notes after them.", "values": {"lines_allowed_by_symmetry": 2, "strongest_line_cm-1": 174, "strongest_line_percent_of_area": 73, "strongest_line_efficiency_1e-9_per_cm_per_sr": 8200, "total_efficiency_1e-9_per_cm_per_sr": 11000, "lines": [{"frequency_cm-1": 162, "symmetry": "T2", "area_percent_of_strongest": 37, "kinetic_energy_and_motion": "Sb 63%, Dy 35%"}, {"frequency_cm-1": 174, "symmetry": "T2", "area_percent_of_strongest": 100, "kinetic_energy_and_motion": "Ni 80%, Dy 18%; stretches Ni–Sb"}], "optical_modes_by_where_symmetry_allows_them": {"Raman and infrared": "2T2"}, "mean_electronic_permittivity": 16.8}, "structure": {"cell": {"a": 6.309}, "sites": [["Dy", "4a", 0, 0, 0], ["Ni", "4c", 0.25, 0.25, 0.25], ["Sb", "4b", 0.5, 0.5, 0.5]], "relaxed_in": "r²SCAN", "starting_structure": "a measured one from the Crystallography Open Database"}, "ground_state": {"method": "r²SCAN", "program": "our DFT code", "energy_above_hull_meV_per_atom": 0, "magnetic_order_without_4f_moments": "none"}, "notes_on_the_results": {"notes": ["With a least direct gap of only 1.33 eV in r²SCAN, the Raman strengths are rough, and in our test a gap of 1.2 eV gave ZnO the wrong strongest line. They grow fast as a gap narrows, so any error in the gap shows in them, and a laser of 2.33 eV that is near the real gap, or above it, gives other strengths, by resonance.", "Polar modes are given at their transverse frequencies, with only the Raman area that is scattered within about 15 cm⁻¹ of those. Their longitudinal and oblique waves scatter at other frequencies, up to 189 cm⁻¹, and are left out of the lines, the total and the shares.", "A separate calculation of its harmonic spectrum, by frozen waves, found no imaginary mode at its own wavevectors.", "The remaining notes are on the crystal's structure and ground state.", "Learned potentials relaxed some other structures of this formula and put them higher, and DFT didn't calculate them, so one may still be lower.", "Without spin–orbit coupling, a narrow gap in r²SCAN of a compound of Sb, Te, Hg or Tl can be too wide as well as too narrow."]}, "run_times": {"this_property": ["Our DFT code, r²SCAN DFPT Γ-point phonons, permittivity and Born charges with their ground state (3 atoms, 7×7×7 k-mesh, 10×10×10 non-uniform k-mesh for the field's response in a reduced basis): 2.2 min on 4 vCPUs (AMD EPYC).", "Our DFT code, r²SCAN DFPT Raman tensors and χ⁽²⁾ with their ground state (3 atoms, 5×5×5 k-mesh, 8×8×8 non-uniform k-mesh for the field's response in a reduced basis): 2.1 min on 16 vCPUs (AMD EPYC).", "Together these used 43 vCPU-minutes."]}}